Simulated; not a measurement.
{"formula": "Pr2O2Te", "space_group": "I4/mmm", "property": "phonon spectrum", "method": {"name": "harmonic phonons by finite displacements in r²SCAN", "program": "Our DFT code for the forces and phonopy 4.13 for the interpolation, with our own scripts for the force constants and sums", "known_error": "In our tests of r²SCAN on insulators without moments, the highest optical frequency at Γ, without any longitudinal shift, was typically 1.3% from the measured one (91 crystals) and the entropy at 298 K 1.2% (62), with nine in ten within about 6 and 4%, but one soft polar mode was 30% too low."}, "notes": ["The force constants are from frozen waves at 10 distinct wavevectors, on a superlattice that is at least 11 Å across.", "The LO–TO splitting is from Born charges and ε∞ found by perturbation theory in our DFT code with r²SCAN.", "The optical frequencies at Γ are without the shift of the longitudinal modes.", "The sums over the modes are given whether or not the crystal survives to each temperature, and leave out anharmonicity and thermal expansion.", "The sums also lack the part of the 4f electrons that are held in the core.", "An instability between the calculated wavevectors could be missed, as could a weak one to a uniform strain.", "The Debye temperature is that of a Debye spectrum with the same mean frequency, and can lie far from the usual one, which rests on the sound waves.", "The dispersion's lines are in the reciprocal axes of the conventional cell, and run from Γ up to the wave that doubles the primitive cell. A point with * is interpolated, which is least sure for the lowest branches, and can make a real mode imaginary. At ζ = 0 the longitudinal modes have their shift for that direction.", "Wavevectors q are in the reciprocal axes of the conventional cell.", "Our tests of these vibrations against measurement had no crystal with a partly filled 4f shell in the core.", "The values leave out spin–orbit coupling.", "The remaining notes are on the crystal's structure and ground state.", "Pr is calculated as trivalent, with its 4f electrons held in the core, so their moment and levels are left out. Its PAW file is pslibrary's, regenerated with an added f projector that was set by agreement with VASP.", "Pr's filled 4f level can really lie above the anions' bands, and narrow the gap greatly.", "The gap in r²SCAN is usually too narrow, unless a real 4f level lies inside it.", "With spin–orbit coupling a gap in r²SCAN is usually too narrow, so it needn't be nearer the real one than the gap without.", "The ground state's values with spin–orbit coupling are our DFT code's without it, plus the changes that VASP finds in r²SCAN, since our DFT code can't add it with our PAW files that hold 4f electrons in the core."], "caution": "The crystal's structure or ground state is in some doubt; see the notes after the results.", "values": {"has_imaginary_modes": false, "highest_frequency_cm-1": 549, "optical_frequencies_at_gamma_cm-1": [69, 69, 98, 123, 123, 196, 344, 344, 344, 426, 470, 470], "highest_longitudinal_frequency_at_gamma_cm-1": 532, "frequencies_at_zone_boundary_cm-1": {"q = (0, 0, 1)": [34, 34, 59, 59, 89, 99, 123, 123, 189, 344, 346, 346, 470, 470, 532], "q = (1/2, 0, 1/2)": [40, 84, 89, 91, 101, 103, 105, 184, 198, 351, 360, 412, 413, 476, 487], "q = (1/2, 1/2, 0)": [82, 91, 93, 112, 117, 123, 140, 202, 205, 313, 316, 321, 321, 538, 549]}, "dispersion_cm-1": {"(ζ, 0, 0)": {"ζ = 0": [0, 0, 0, 69, 94, 98, 123, 123, 196, 344, 344, 426, 466, 470, 470], "ζ = 1/4*": [42, 46, 74, 84, 94, 111, 118, 154, 188, 339, 365, 390, 456, 473, 488], "ζ = 1/2": [40, 82, 87, 94, 101, 103, 108, 181, 200, 355, 356, 412, 413, 479, 484], "ζ = 3/4*": [55, 68, 71, 75, 91, 93, 117, 171, 180, 342, 362, 426, 434, 454, 488], "ζ = 1": [34, 34, 59, 59, 89, 99, 123, 123, 189, 344, 346, 346, 470, 470, 532]}, "(ζ, ζ, 0)": {"ζ = 0": [0, 0, 0, 69, 94, 98, 123, 123, 196, 344, 344, 426, 466, 470, 470], "ζ = 1/8*": [28, 42, 60, 74, 96, 105, 126, 137, 190, 333, 347, 405, 454, 481, 490], "ζ = 1/4": [58, 77, 84, 85, 91, 122, 131, 168, 192, 321, 341, 370, 409, 512, 516], "ζ = 3/8*": [83, 89, 92, 94, 103, 131, 132, 195, 201, 314, 329, 335, 351, 533, 538], "ζ = 1/2": [82, 91, 93, 112, 117, 123, 140, 202, 205, 313, 316, 321, 321, 538, 549]}, "(0, 0, ζ)": {"ζ = 0": [0, 0, 0, 69, 69, 123, 123, 126, 196, 344, 344, 344, 470, 470, 532], "ζ = 1/4*": [11, 11, 26, 68, 68, 123, 123, 124, 195, 344, 344, 344, 470, 470, 532], "ζ = 1/2": [22, 22, 51, 65, 65, 119, 123, 123, 193, 344, 345, 345, 470, 470, 532], "ζ = 3/4*": [30, 30, 61, 61, 74, 109, 123, 123, 190, 344, 346, 346, 470, 470, 532], "ζ = 1": [34, 34, 59, 59, 89, 99, 123, 123, 189, 344, 346, 346, 470, 470, 532]}}, "density_of_states": {"bin_width_cm-1": 40, "percent_of_modes": [1, 12, 27, 8, 11, 1, 0, 1, 14, 6, 4, 4, 7, 3]}, "mean_frequency_cm-1": 231, "mean_frequency_by_element_cm-1": {"Pr": 136, "O": 401, "Te": 82}, "debye_temperature_of_the_mean_frequency_K": 444, "widest_gap_cm-1": 108, "branch_groups": [{"branches": 9, "range_cm-1": [0, 205], "kinetic_energy_percent": {"Pr": 65, "Te": 33}}, {"branches": 6, "range_cm-1": [313, 549], "kinetic_energy_percent": {"O": 97}}], "zero_point_energy_meV_per_atom": 43.0, "vibrational_free_energy_meV_per_atom": {"50 K": 42, "100 K": 38, "200 K": 21, "298 K": -6, "600 K": -130, "1000 K": -351}, "vibrational_entropy_J_per_K_mol_atoms": {"50 K": 4.0, "100 K": 11.1, "200 K": 22.3, "298 K": 30.5, "600 K": 46.7, "1000 K": 59.2}, "isochoric_heat_capacity_J_per_K_mol_atoms": {"50 K": 7.3, "100 K": 13.1, "200 K": 19.2, "298 K": 21.8, "600 K": 24.1, "1000 K": 24.6}, "isochoric_specific_heat_at_298_K_J_per_g_K": 0.247, "mean_on_site_force_constant_N_per_m": {"Pr": 192, "O": 159, "Te": 55}, "rms_displacement_along_one_axis_at_298_K_Å": {"Pr": 0.076, "O": 0.083, "Te": 0.104}, "rms_displacement_along_one_axis_at_0_K_Å": {"Pr": 0.033, "O": 0.055, "Te": 0.042}, "rms_displacement_by_axis_at_298_K_Å": {"Pr": {"c": 0.079, "perpendicular to c": 0.074}, "O": {"c": 0.094, "perpendicular to c": 0.077}, "Te": {"c": 0.097, "perpendicular to c": 0.108}}}, "structure": {"cell": {"a": 4.097, "c": 13.063}, "sites": [["Pr", "4e", 0, 0, 0.3406], ["O", "4d", 0, 0.5, 0.25], ["Te", "2a", 0, 0, 0]], "relaxed_in": "r²SCAN", "starting_structure": "a measured one from the Crystallography Open Database"}, "ground_state": {"method": "r²SCAN", "program": "our DFT code", "energy_above_hull_meV_per_atom": 0, "magnetic_order_without_4f_moments": "none"}, "notes_on_the_results": {"notes": ["The zone's boundary is listed only where a wave doubles the cell. The softest mode there has 91% of its kinetic energy on Pr, and moves the atoms mostly perpendicular to c.", "The remaining notes are on the crystal's structure and ground state.", "The ground state's band edges weren't searched for again with spin–orbit coupling, so its gap with that may be too wide."]}, "run_times": {"this_property": ["Our DFT code, r²SCAN single point, 18 runs: from 8 s (5 atoms, 256 k-points) to 51 s (10 atoms, 128 k-points) on 4 vCPUs (AMD EPYC), summing to 10 min.", "Our DFT code, r²SCAN single point, 18 runs (20 atoms, 64 k-points): 22 to 49 s each on 16 vCPUs (AMD EPYC), summing to 8.4 min.", "Our DFT code, r²SCAN DFPT permittivity and Born charges with their ground state (5 atoms, 147 k-points, 256-point k-mesh for the field's response in a reduced basis, 1,872-point k-mesh for the sum of the electric susceptibility): 1.8 min on 4 vCPUs (AMD EPYC 9R45).", "phonopy, phonon spectrum and thermal properties from given force constants (5 atoms): 2 s on 4 vCPUs (Intel Xeon).", "phonopy, phonon density of states from given force constants (5 atoms): 2 s on 4 vCPUs (Intel Xeon).", "phonopy, phonon dispersion from given force constants (5 atoms): 2 s on 4 vCPUs (Intel Xeon).", "Together these used 3.0 vCPU-hours."]}}